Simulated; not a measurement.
{"material": "Al₀.₅Ga₀.₅N/Al₀.₉₃₇₅Ga₀.₀₆₂₅N on AlN(0001)", "family": "junctions of wurtzite nitrides and oxides", "design": {"substrate": "AlN", "face": "0001", "first": "Al0.5Ga0.5N", "second": "Al0.9375Ga0.0625N"}, "junction": "Al₀.₅Ga₀.₅N/Al₀.₉₃₇₅Ga₀.₀₆₂₅N on AlN(0001)", "substrate": "AlN", "face": "0001", "method": "VASP. Each layer is strained to the substrate's lattice and relaxed in r²SCAN+rVV10. Its band edges are HSE06's, plus the shift that spin–orbit coupling gives the valence edge in r²SCAN. A superlattice of the two, relaxed in r²SCAN, lines them up. An alloy's conduction edge is the centre of its lowest unfolded valley.", "check_against_measurements": {"summary": "Against ten measured wurtzite junctions, all with GaN or ZnO as one side, changes in the barrier for holes were worse than predicting none. That comes from ScAlN on GaN, which missed a second-hand value (Jin et al., 2020, as quoted by Lonergan et al., 2026) by 0.79 eV. Our DFT code gives the same barrier within 0.01, and the cause is unchecked. Scandium was left out of these rules after that was seen. The other nine missed by 0.07 on average, where their measured barriers average only 0.11 and none is over 0.25, so they miss the bar too. Of four barriers for electrons, two came out at about half the measured value, and one at over twice it. Larger barriers are unchecked, and the gaps weren't scored.", "properties": {"barrier for electrons": {"bar": "missed, with only four measured junctions against the six needed, which were 0.18 eV off on barriers that average 0.33", "least_change_taken_as_resolved": "0.35 eV"}, "barrier for holes": {"bar": "missed, with an error in a change of 0.25 eV, or 0.09 without one junction with scandium, where predicting no change has 0.17 and the bar is half of that", "least_change_taken_as_resolved": "0.35 eV"}}, "failed": {"barrier for holes, counting one junction with scandium, which was then left out of the family": "an error in a change of 0.25 eV, against a bar of 0.09 and 0.17 for predicting no change"}}, "limits": "The atoms are at rest and the interfaces abrupt. Each layer is taken as coherent and uniform, whether or not it could be grown so. This method's gaps are mostly too small, by up to about 0.3 eV in cubic III–V compounds, 0.5 in cubic II–VI ones and 0.9 in ZnO, so it can close a narrow gap that is really open. On this polar face the layers' polarisation gives them fields. The barriers are the steps at the interfaces, without those. An alloy's small cell can split its top valence bands without any strain, which lifts its valence edge. The small cell also mixes the valleys, so the conduction edge can lie 0.3 eV above the cell's lowest level, and is then uncertain by about 0.1. The line-up is the mean over two cuts of the alloy's cell, of which the first is shown.", "definition": "A barrier is the step in energy that a carrier meets in passing from the first layer into the second, as the mean of the superlattice's two interfaces. For electrons it is the second layer's conduction edge less the first's, and for holes the first layer's valence edge less the second's.", "barriers_eV": {"HSE06": {"electrons": 0.679, "holes": 0.427}, "HSE06 with spin–orbit coupling": {"electrons": 0.679, "holes": 0.428}}, "alignment_as_calculated": "of type I, with both carriers in the first layer", "fields_along_0001_in_the_superlattices_layers_MV_per_cm": [-3.0, 2.6], "first_layer": {"material": "Al0.5Ga0.5N", "cell": "one special quasirandom structure of 32 atoms", "unstrained_a_by_Vegards_law_A": 3.142, "mean_strain_in_plane_percent": -1.27, "strain_along_growth_axis_percent": 0.79, "mean_tensile_stress_in_plane_GPa": -6.0, "mean_bond_lengths_A": {"Al–N": 1.881, "Ga–N": 1.932}, "band_gap_eV": {"HSE06": 4.369, "HSE06 with spin–orbit coupling": 4.367}, "HSE06_valleys_above_conduction_edge_eV": {"Γ": [0.0], "U": [1.34, 1.36, 1.35], "K": [1.73], "M": [2.31, 2.36, 2.34]}, "r2SCAN_splitting_of_top_two_valence_bands_by_strain_and_the_cells_low_symmetry_eV": 0.024, "structure_before_relaxing": {"cell_A": [[6.204, 0.0, 0.0], [-3.102, 5.373, 0.0], [0.0, 0.0, 10.23]], "symbols": ["Al", "N", "Al", "N", "Ga", "N", "Ga", "N", "Al", "N", "Al", "N", "Ga", "N", "Ga", "N", "Al", "N", "Ga", "N", "Al", "N", "Ga", "N", "Ga", "N", "Al", "N", "Ga", "N", "Al", "N"], "positions_A": [[-0.0, 1.791, 1.279], [-0.0, 1.791, 3.197], [1.551, 0.895, 3.836], [1.551, 0.895, 0.639], [-0.0, 1.791, 6.394], [-0.0, 1.791, 8.312], [1.551, 0.895, 8.952], [1.551, 0.895, 5.755], [-1.551, 4.477, 1.279], [-1.551, 4.477, 3.197], [-0.0, 3.582, 3.836], [-0.0, 3.582, 0.639], [-1.551, 4.477, 6.394], [-1.551, 4.477, 8.312], [-0.0, 3.582, 8.952], [-0.0, 3.582, 5.755], [3.102, 1.791, 1.279], [3.102, 1.791, 3.197], [4.653, 0.895, 3.836], [4.653, 0.895, 0.639], [3.102, 1.791, 6.394], [3.102, 1.791, 8.312], [4.653, 0.895, 8.952], [4.653, 0.895, 5.755], [1.551, 4.477, 1.279], [1.551, 4.477, 3.197], [3.102, 3.582, 3.836], [3.102, 3.582, 0.639], [1.551, 4.477, 6.394], [1.551, 4.477, 8.312], [3.102, 3.582, 8.952], [3.102, 3.582, 5.755]]}, "structure_after_relaxing": {"cell_A": [[6.204, 0.0, 0.0], [-3.102, 5.373, 0.0], [0.0, 0.0, 10.232]], "symbols": ["Al", "N", "Al", "N", "Ga", "N", "Ga", "N", "Al", "N", "Al", "N", "Ga", "N", "Ga", "N", "Al", "N", "Ga", "N", "Al", "N", "Ga", "N", "Ga", "N", "Al", "N", "Ga", "N", "Al", "N"], "positions_A": [[0.003, 1.789, 1.298], [0.032, 1.808, 3.186], [1.555, 0.896, 3.806], [1.553, 0.894, 0.707], [0.01, 1.792, 6.377], [0.005, 1.792, 8.314], [1.558, 0.897, 8.981], [1.589, 0.913, 5.702], [-1.559, 4.475, 1.295], [-1.557, 4.477, 3.196], [-0.007, 3.581, 3.807], [-0.036, 3.563, 0.695], [-1.553, 4.479, 6.377], [-1.585, 4.462, 8.326], [-0.005, 3.584, 8.981], [-0.002, 3.583, 5.691], [3.099, 1.798, 1.286], [3.068, 1.815, 3.171], [4.648, 0.903, 3.831], [4.652, 0.936, 0.687], [3.093, 1.796, 6.38], [3.095, 1.831, 8.276], [4.644, 0.903, 8.963], [4.618, 0.915, 5.775], [1.561, 4.472, 1.291], [1.556, 4.44, 3.235], [3.109, 3.576, 3.823], [3.141, 3.559, 0.623], [1.554, 4.467, 6.387], [1.583, 4.456, 8.342], [3.106, 3.574, 8.96], [3.105, 3.54, 5.709]]}}, "second_layer": {"material": "Al0.9375Ga0.0625N", "cell": "one special quasirandom structure of 32 atoms", "unstrained_a_by_Vegards_law_A": 3.107, "mean_strain_in_plane_percent": -0.16, "strain_along_growth_axis_percent": 0.13, "mean_tensile_stress_in_plane_GPa": -0.7, "mean_bond_lengths_A": {"Al–N": 1.887, "Ga–N": 1.938}, "band_gap_eV": {"HSE06": 5.474, "HSE06 with spin–orbit coupling": 5.474}, "HSE06_valleys_above_conduction_edge_eV": {"Γ": [0.0], "U": [0.77, 0.77, 0.77], "K": [0.87], "M": [1.62, 1.62, 1.62]}, "r2SCAN_splitting_of_top_two_valence_bands_by_strain_and_the_cells_low_symmetry_eV": 0.139, "structure_before_relaxing": {"cell_A": [[6.204, 0.0, 0.0], [-3.102, 5.373, 0.0], [0.0, 0.0, 9.976]], "symbols": ["Al", "N", "Al", "N", "Al", "N", "Al", "N", "Al", "N", "Al", "N", "Al", "N", "Al", "N", "Al", "N", "Al", "N", "Al", "N", "Al", "N", "Al", "N", "Al", "N", "Al", "N", "Ga", "N"], "positions_A": [[-0.0, 1.791, 1.247], [-0.0, 1.791, 3.117], [1.551, 0.895, 3.741], [1.551, 0.895, 0.623], [-0.0, 1.791, 6.235], [-0.0, 1.791, 8.105], [1.551, 0.895, 8.729], [1.551, 0.895, 5.611], [-1.551, 4.477, 1.247], [-1.551, 4.477, 3.117], [-0.0, 3.582, 3.741], [-0.0, 3.582, 0.623], [-1.551, 4.477, 6.235], [-1.551, 4.477, 8.105], [-0.0, 3.582, 8.729], [-0.0, 3.582, 5.611], [3.102, 1.791, 1.247], [3.102, 1.791, 3.117], [4.653, 0.895, 3.741], [4.653, 0.895, 0.623], [3.102, 1.791, 6.235], [3.102, 1.791, 8.105], [4.653, 0.895, 8.729], [4.653, 0.895, 5.611], [1.551, 4.477, 1.247], [1.551, 4.477, 3.117], [3.102, 3.582, 3.741], [3.102, 3.582, 0.623], [1.551, 4.477, 6.235], [1.551, 4.477, 8.105], [3.102, 3.582, 8.729], [3.102, 3.582, 5.611]]}, "structure_after_relaxing": {"cell_A": [[6.204, 0.0, 0.0], [-3.102, 5.373, 0.0], [0.0, 0.0, 9.979]], "symbols": ["Al", "N", "Al", "N", "Al", "N", "Al", "N", "Al", "N", "Al", "N", "Al", "N", "Al", "N", "Al", "N", "Al", "N", "Al", "N", "Al", "N", "Al", "N", "Al", "N", "Al", "N", "Ga", "N"], "positions_A": [[0.0, 1.791, 1.232], [0.0, 1.791, 3.129], [1.549, 0.896, 3.728], [1.552, 0.895, 0.638], [0.0, 1.791, 6.221], [0.0, 1.791, 8.125], [1.551, 0.896, 8.717], [1.548, 0.897, 5.622], [-1.545, 4.481, 1.244], [-1.548, 4.479, 3.139], [0.0, 3.58, 3.728], [-0.0, 3.583, 0.638], [-1.549, 4.479, 6.21], [-1.517, 4.497, 8.103], [-0.0, 3.581, 8.717], [0.0, 3.578, 5.622], [3.102, 1.784, 1.244], [3.102, 1.788, 3.139], [4.655, 0.896, 3.728], [4.652, 0.895, 0.638], [3.102, 1.788, 6.21], [3.102, 1.751, 8.103], [4.653, 0.896, 8.717], [4.656, 0.897, 5.622], [1.545, 4.481, 1.244], [1.548, 4.479, 3.139], [3.102, 3.582, 3.724], [3.102, 3.582, 0.699], [1.549, 4.479, 6.21], [1.517, 4.497, 8.103], [3.102, 3.582, 8.725], [3.102, 3.582, 5.625]]}}, "superlattice_before_relaxing": {"cell_A": [[6.204, 0.0, 0.0], [-3.102, 5.373, 0.0], [0.0, 0.0, 30.316]], "symbols": ["Al", "N", "Al", "N", "Ga", "N", "Ga", "N", "Al", "N", "Al", "N", "Ga", "N", "Ga", "N", "Al", "N", "Ga", "N", "Al", "N", "Ga", "N", "Ga", "N", "Al", "N", "Ga", "N", "Al", "N", "Al", "N", "Al", "N", "Al", "N", "Al", "N", "Al", "N", "Ga", "N", "Ga", "N", "Al", "N", "Al", "N", "Al", "N", "Al", "N", "Al", "N", "Al", "N", "Al", "N", "Al", "N", "Al", "N", "Al", "N", "Al", "N", "Al", "N", "Al", "N", "Al", "N", "Al", "N", "Al", "N", "Ga", "N", "Al", "N", "Al", "N", "Al", "N", "Al", "N", "Al", "N", "Al", "N", "Al", "N", "Al", "N"], "positions_A": [[0.003, 1.789, 1.298], [0.032, 1.808, 3.186], [1.555, 0.896, 3.806], [1.553, 0.894, 0.707], [0.01, 1.792, 6.377], [0.005, 1.792, 8.314], [1.558, 0.897, 8.981], [1.589, 0.913, 5.702], [-1.559, 4.475, 1.295], [-1.557, 4.477, 3.196], [-0.007, 3.581, 3.807], [-0.036, 3.563, 0.695], [-1.553, 4.479, 6.377], [-1.585, 4.462, 8.326], [-0.005, 3.584, 8.981], [-0.002, 3.583, 5.691], [3.099, 1.798, 1.286], [3.068, 1.815, 3.171], [4.648, 0.903, 3.831], [4.652, 0.936, 0.687], [3.093, 1.796, 6.38], [3.095, 1.831, 8.276], [4.644, 0.903, 8.963], [4.618, 0.915, 5.775], [1.561, 4.472, 1.291], [1.556, 4.44, 3.235], [3.109, 3.576, 3.823], [3.141, 3.559, 0.623], [1.554, 4.467, 6.387], [1.583, 4.456, 8.342], [3.106, 3.574, 8.96], [3.105, 3.54, 5.709], [0.003, 1.789, 11.53], [0.032, 1.808, 13.417], [1.555, 0.896, 14.038], [1.553, 0.894, 10.939], [-1.559, 4.475, 11.527], [-1.557, 4.477, 13.428], [-0.007, 3.581, 14.039], [-0.036, 3.563, 10.927], [3.099, 1.798, 11.518], [3.068, 1.815, 13.403], [4.648, 0.903, 14.063], [4.652, 0.936, 10.919], [1.561, 4.472, 11.523], [1.556, 4.44, 13.467], [3.109, 3.576, 14.055], [3.141, 3.559, 10.854], [0.0, 1.791, 16.579], [0.0, 1.791, 18.477], [1.549, 0.896, 19.076], [1.552, 0.895, 15.986], [0.0, 1.791, 21.569], [0.0, 1.791, 23.473], [1.551, 0.896, 24.065], [1.548, 0.897, 20.97], [-1.545, 4.481, 16.592], [-1.548, 4.479, 18.487], [0.0, 3.58, 19.076], [0.0, 3.583, 15.986], [-1.549, 4.479, 21.558], [-1.517, 4.497, 23.45], [0.0, 3.581, 24.065], [0.0, 3.578, 20.97], [3.102, 1.784, 16.592], [3.102, 1.788, 18.487], [4.655, 0.896, 19.076], [4.652, 0.895, 15.986], [3.102, 1.788, 21.558], [3.102, 1.751, 23.45], [4.653, 0.896, 24.065], [4.656, 0.897, 20.97], [1.545, 4.481, 16.592], [1.548, 4.479, 18.487], [3.102, 3.582, 19.072], [3.102, 3.582, 16.047], [1.549, 4.479, 21.558], [1.517, 4.497, 23.45], [3.102, 3.582, 24.072], [3.102, 3.582, 20.973], [0.0, 1.791, 26.558], [0.0, 1.791, 28.456], [1.549, 0.896, 29.055], [1.552, 0.895, 25.965], [-1.545, 4.481, 26.571], [-1.548, 4.479, 28.466], [0.0, 3.58, 29.055], [0.0, 3.583, 25.965], [3.102, 1.784, 26.571], [3.102, 1.788, 28.466], [4.655, 0.896, 29.055], [4.652, 0.895, 25.965], [1.545, 4.481, 26.571], [1.548, 4.479, 28.466], [3.102, 3.582, 29.051], [3.102, 3.582, 26.026]]}, "superlattice_after_relaxing": {"cell_A": [[6.204, 0.0, 0.0], [-3.102, 5.373, 0.0], [0.0, 0.0, 30.316]], "symbols": ["Al", "N", "Al", "N", "Ga", "N", "Ga", "N", "Al", "N", "Al", "N", "Ga", "N", "Ga", "N", "Al", "N", "Ga", "N", "Al", "N", "Ga", "N", "Ga", "N", "Al", "N", "Ga", "N", "Al", "N", "Al", "N", "Al", "N", "Al", "N", "Al", "N", "Al", "N", "Ga", "N", "Ga", "N", "Al", "N", "Al", "N", "Al", "N", "Al", "N", "Al", "N", "Al", "N", "Al", "N", "Al", "N", "Al", "N", "Al", "N", "Al", "N", "Al", "N", "Al", "N", "Al", "N", "Al", "N", "Al", "N", "Ga", "N", "Al", "N", "Al", "N", "Al", "N", "Al", "N", "Al", "N", "Al", "N", "Al", "N", "Al", "N"], "positions_A": [[0.003, 1.791, 1.274], [0.034, 1.809, 3.173], [1.556, 0.896, 3.792], [1.55, 0.894, 0.669], [0.011, 1.791, 6.37], [0.005, 1.791, 8.318], [1.559, 0.896, 8.98], [1.59, 0.914, 5.697], [-1.552, 4.478, 1.278], [-1.553, 4.478, 3.188], [-0.007, 3.58, 3.797], [-0.036, 3.562, 0.653], [-1.554, 4.478, 6.367], [-1.586, 4.461, 8.329], [-0.005, 3.584, 8.979], [-0.001, 3.582, 5.689], [3.099, 1.793, 1.266], [3.068, 1.812, 3.159], [4.649, 0.904, 3.818], [4.654, 0.935, 0.657], [3.094, 1.796, 6.372], [3.095, 1.832, 8.279], [4.644, 0.903, 8.967], [4.619, 0.914, 5.773], [1.553, 4.475, 1.281], [1.553, 4.441, 3.23], [3.11, 3.575, 3.803], [3.138, 3.564, 0.644], [1.556, 4.466, 6.38], [1.584, 4.456, 8.348], [3.106, 3.574, 8.962], [3.105, 3.539, 5.701], [0.004, 1.791, 11.536], [0.034, 1.811, 13.431], [1.551, 0.895, 14.053], [1.553, 0.893, 10.951], [-1.558, 4.474, 11.534], [-1.555, 4.476, 13.446], [-0.007, 3.579, 14.061], [-0.036, 3.563, 10.936], [3.099, 1.798, 11.53], [3.067, 1.816, 13.427], [4.652, 0.903, 14.074], [4.651, 0.936, 10.934], [1.56, 4.471, 11.53], [1.554, 4.437, 13.484], [3.109, 3.579, 14.069], [3.141, 3.558, 10.867], [0.007, 1.794, 16.577], [0.004, 1.792, 18.469], [1.549, 0.895, 19.072], [1.552, 0.895, 15.957], [-0.001, 1.791, 21.569], [-0.001, 1.791, 23.472], [1.55, 0.896, 24.073], [1.549, 0.896, 20.964], [-1.551, 4.478, 16.568], [-1.551, 4.478, 18.467], [-0.0, 3.581, 19.069], [-0.003, 3.58, 15.962], [-1.548, 4.479, 21.563], [-1.517, 4.497, 23.454], [0.0, 3.581, 24.075], [-0.001, 3.58, 20.963], [3.095, 1.794, 16.581], [3.098, 1.792, 18.474], [4.654, 0.896, 19.063], [4.652, 0.897, 16.024], [3.102, 1.788, 21.56], [3.102, 1.751, 23.452], [4.653, 0.896, 24.075], [4.655, 0.897, 20.959], [1.551, 4.469, 16.574], [1.551, 4.474, 18.47], [3.102, 3.583, 19.073], [3.104, 3.579, 15.967], [1.548, 4.48, 21.56], [1.516, 4.498, 23.452], [3.101, 3.582, 24.084], [3.102, 3.583, 20.971], [0.001, 1.791, 26.576], [0.002, 1.79, 28.474], [1.55, 0.895, 29.085], [1.551, 0.896, 25.971], [-1.545, 4.483, 26.586], [-1.547, 4.482, 28.477], [-0.004, 3.58, 29.078], [0.001, 3.582, 25.975], [3.101, 1.783, 26.588], [3.1, 1.786, 28.481], [4.654, 0.899, 29.081], [4.652, 0.895, 25.975], [1.544, 4.481, 26.592], [1.547, 4.48, 28.488], [3.106, 3.582, 29.07], [3.101, 3.582, 26.037]]}, "run_times": ["r²SCAN+rVV10 relaxation of a strained layer in VASP, 2 runs (32 atoms): 509 to 785 s each on 16 vCPUs (AMD EPYC).", "r²SCAN and HSE06 levels of a strained layer in VASP, 2 runs (32 atoms): 854 to 1,440 s each on 16 vCPUs (AMD EPYC).", "r²SCAN levels of a strained layer, without and with spin–orbit coupling, in VASP, 2 runs (32 atoms): 320 to 1,133 s each on 16 vCPUs (AMD EPYC, Intel Xeon).", "r²SCAN relaxation of the superlattice in VASP, 2 runs (96 atoms): 668 to 1,201 s each on 60 vCPUs (Intel Xeon)."]}